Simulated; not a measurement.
{"formula": "BaAu3Ge", "space_group": "P4/nmm", "property": "dilute substitutional solute", "of": {"solute": "Si"}, "method": {"name": "r²SCAN supercell, relaxed in a fixed cell and corrected for its strain", "program": "dft", "known_error": "In pure non-magnetic metals, plain r²SCAN missed 22 measured heats of solution by 0.13 eV on average and up to 0.5, 32 changes of volume by 0.6 Å³ and up to 3.8, with transition metals' the worst, and 18 bindings with a vacancy by 0.07 eV and up to 0.2, and all three heats at saturation were 0.3 to 0.7 eV too high; no compound was checked."}, "notes": ["One atom of Si took the place of one of Ge or Au or Ba in a supercell of 60 atoms that repeats every 10.8 Å, and the atoms were relaxed in the fixed cell. Each of four unlike sites was calculated.", "An element's sites are numbered in the order in which the structure lists them.", "The values leave out spin–orbit coupling."], "values": {"replaces": "Ge", "heat_of_solution_from_its_element_eV": -0.49, "chemical_potential_of_the_replaced_atom_for_that_heat_from_its_element_eV": -0.31, "heat_of_solution_at_saturation_eV": -0.03, "change_of_volume_Å3_per_solute_atom": -4.2}, "structure": {"origin_choice": 2, "cell": {"a": 6.538, "c": 5.498}, "sites": [["Ba", "2a", 0.75, 0.25, 0], ["Au", "2c", 0.25, 0.25, 0.1764], ["Au", "4e", 0, 0, 0.5], ["Ge", "2c", 0.25, 0.25, 0.7145]], "relaxed_in": "r²SCAN", "starting_structure": "a calculated one from the Materials Cloud three-dimensional crystals database, as copied in the data set Massive Atomic Diversity"}, "ground_state": {"method": "r²SCAN", "program": "dft", "energy_above_hull_meV_per_atom": 0, "magnetic_order": "none"}, "notes_on_the_results": {"notes": ["Its heat of solution on Ge is −0.49 eV, counted from Si (space group Fd-3m), so dissolving it gives off heat. That is for the growth of the host that favours the solute most, with a chemical potential, counted from the element at 0 K, of −0.31 eV for Ge, in equilibrium with solid BaAu₅ from the Materials Project and solid BaAu₂ from the Materials Project. The heat would be 0.18 eV on Au1, 0.83 eV on Au2 and 1.28 eV on Ba, in the growth that favours each. So those differences needn't be site preferences. The Si prefers the site of Ge to that of Au1 by 0.83 eV where the host is grown poorest in Ge, the site of Ge to that of Au1 by 0.51 eV where it is poorest in Au, and the site of Ge to that of Au1 by 0.72 eV where it is poorest in Ba. At saturation the heat on Ge is −0.03 eV, with chemical potentials, counted from the elements at 0 K, of −0.15 eV for Si and 0.00 eV for Ge, in equilibrium with solid BaAu₃Si from OQMD. That heat depends on how stable solid BaAu₃Si really is, for which only a predicted structure was used. With little or no cost even then, it may dissolve far beyond the dilute limit, or form a compound that isn't listed.", "With the Si on Ge, relaxing moves the nearest atoms: 6 Au by 0.03 to 0.16 Å inwards. The Si ends 0.08 Å off the site, and as nearest neighbours has 6 Au at 2.45 to 2.85 Å. By the cell's stress and the host's bulk modulus, each atom of Si would shrink the crystal by 4.2 Å³, or 18% of a mean atom's volume. This state has no moments, and no run started with one on the solute.", "On Au1 the Si would change the volume by −7.0 Å³, and has 4 Au at 2.62 Å and 2 Ge at 2.64 to 2.93 Å. On Au2 it would change the volume by −2.3 Å³, and has 2 Ge at 2.64 to 2.80 Å and 4 Au at 2.65 to 2.73 Å.", "With the Si on Ba, a check fails. One Ge lies 7.8 Å away, about as far as the supercell reaches, yet its bond to one Au, which is 7.2 Å from the defect, goes from 2.96 to 3.22 Å. So the distortion may be that of the defect and its copies together, and a lone one's may differ. That bears only on a much dearer site's figure.", "No site between the atoms was calculated. Each cell was relaxed again after the Si had been pushed 0.3 Å off its place, so that no symmetry could hold it. That lowered the cell's energy by 0.03 eV for the lone Si on Au2, and the results above are for that form. A lower form may still have been missed. Zero-point motion and the entropy of vibrations are left out."]}, "run_times": {"this_property": ["Choice of a supercell: 3 s on 16 vCPUs (AMD EPYC).", "r²SCAN single point, 11 runs: from 57 s (10 atoms, 720 k-points) to 6.8 min (60 atoms, 120 k-points) on 16 vCPUs (AMD EPYC), summing to 38 min.", "r²SCAN relaxation in a fixed cell, 13 runs (60 atoms, 12 k-points): from 51 s (4 steps) to 2.2 min (13 steps) on 16 vCPUs (AMD EPYC), summing to 17 min.", "Together these used 15 vCPU-hours.", "Its runs, timed or not, include those on the perfect crystal, but not any shared ones behind its elements' energies and its competing phases."]}}